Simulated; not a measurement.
{"formula": "InGaN2", "space_group": "Pmc2_1", "property": "vacancy", "of": {"defect": "Ga vacancy", "charge": 0}, "method": {"name": "r²SCAN supercell, relaxed in a fixed cell", "program": "dft", "known_error": "In 25 pure metals the vacancy's energy was 0.3 eV from the measured one on average and up to 1.1 eV off, and five vacancies other than O's in compounds with a gap were 0.2 to 1.1 eV too low; no alloy or metallic compound was checked, and of magnetic compounds only two oxides, whose O vacancies were 0.3 and 0.9 eV too high."}, "notes": ["It is in a supercell of 64 atoms that repeats every 10.4 Å.", "In the compound the chemical potential of Ga is at most its element's, and wherever it is lower, the vacancy costs less by as much.", "This functional tends to spread electrons that may really be localised, with a distortion and a deep level, and no starting structure was made to localise a single one.", "Only the neutral defect was calculated, though in a crystal with a gap a charged one may cost less."], "values": {"formation_energy_with_its_atom_put_in_its_element_eV": 6.94, "the_same_with_no_atom_moved_eV": 8.19, "element_as": "α-Ga (space group Cmce)", "change_of_net_moment_muB": null}, "structure": {"cell": {"a": 3.344, "b": 5.855, "c": 5.452}, "sites": [["In", "2a", 0, 0.1736, 0], ["Ga", "2b", 0.5, 0.3394, 0.499], ["N", "2a", 0, 0.1838, 0.6014], ["N", "2b", 0.5, 0.3573, 0.1423]], "relaxed_in": "r²SCAN", "starting_structure": "an ordered model of a disordered alloy, made by putting other elements into a structure from the Materials Project or the Crystallography Open Database and relaxing it with the learned potential PET-OMat"}, "ground_state": {"method": "r²SCAN", "program": "dft", "energy_above_hull_meV_per_atom": 33, "magnetic_order": "none"}, "notes_on_the_results": {"notes": ["Relaxing moves the nearest atoms: 4 N by between 1.13 Å inwards and 0.31 Å outwards. That counts only the distance from the site, and the whole move is up to 2.10 Å. The distances that shorten by 0.4 Å or more, to under 3.6 Å, are 1 N–N from 3.17 to 1.19 Å, 1 In–In from 3.34 to 2.88 Å, 1 In–N from 3.28 to 2.85 Å, 1 In–N from 3.76 to 3.03 Å, 1 Ga–N from 3.87 to 2.85 Å, 1 In–N from 5.12 to 3.18 Å and 3 more, which may include new bonds.", "It has no moment in this cell, where both spins share an odd number of electrons equally, though a lone vacancy would have at least one unpaired. A state with 1.0 μB lies 0.29 eV lower in this cell. It was set aside, since it lies higher once each has its estimated correction for band filling. That estimate is rough for such a vacancy, so its moment is unsure. The crystal's gap in r²SCAN is 0.85 eV, and the vacancy leaves 2.0 electrons in it, about 0.2 eV above the valence band, and 1.0 electrons in the conduction band or near it. Electrons or holes crowd the band of so small a cell, and an estimate of that, 0.69 eV, has been taken off the energy. Even so, the vacancy's energy can lie 0.5 eV from a lone one's.", "A learned potential (PET-OMat) gave DFT its first guess. It also pushed the atoms around this vacancy to look for other minima, and the lowest that it reached in that way led DFT to a higher form. Four further starting structures for DFT had a new bond between two of the vacancy's anions. One of those gave the lowest form. Also relaxed: the same site from a pushed guess, 0.01 eV higher, but 0.05 eV lower without our estimates for crowded bands (its largest move is N's 2.09 Å, its shortest new contact is N–N at 1.19 Å and its highest filled level lies about 1.5 eV above the valence band); the same site from its first guess, 0.52 eV higher, but 0.18 eV lower without our estimates for crowded bands (its largest move is N's 0.36 Å); the same site from a starting structure with bonded anions, 0.49 eV higher (its largest move is N's 2.03 Å, its shortest new contact is N–N at 1.19 Å and its highest filled level lies about 1.5 eV above the valence band); the same site from a starting structure with bonded anions, 1.14 eV higher.", "The remaining notes are on the crystal's structure and ground state.", "At its size, the gap in r²SCAN is typically 20 to 40% too narrow, by our tests, and can be under half the real one."]}, "run_times": {"this_property": ["The learned potential PET-OMat, relaxations of a supercell with a vacancy (63 atoms, 1 defect position): 30 s on 16 vCPUs (Intel Xeon).", "r²SCAN relaxation in a fixed cell, 15 runs (16 k-points): from 38 s (63 atoms, 5 steps) to 3.7 min (63 atoms, 22 steps) on 16 vCPUs (AMD EPYC), summing to 24 min.", "r²SCAN single point, 21 runs (63 atoms): from 25 s (16 k-points) to 2.6 min (72 k-points, spin-polarised) on 16 vCPUs (AMD EPYC), summing to 21 min.", "r²SCAN single point, 4 runs: from 8 s (8 atoms, 128 k-points) to 3.8 min (63 atoms, 16 k-points, spin-polarised) on 4 vCPUs, summing to 7.9 min.", "Together these used 13 vCPU-hours.", "Its runs, timed or not, include those on the perfect crystal, but not any shared ones behind its element's energy."]}}